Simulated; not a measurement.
{"film": "amorphous In–Zn oxide (In:Zn = 1:2)", "defect": "two H in an oxygen vacancy", "method": "Plane-wave PAW DFT in VASP 6.6.1, with the potentials In_d, Ga_d_GW, Zn, O and H, at 450 eV, in a periodic amorphous cell of about 72 metal atoms, made self-consistent at the one k-point (¼, ¼, ¼). Each run begins with a rough one in PBEsol, which in a charged cell gives a BRMIX warning, as it starts from neutral atoms. Every run is a single point at a structure that r²SCAN relaxed in our DFT code, in a cell that a learned potential had quenched. A defect's structure is a minimum from a search about one site. It needn't be the lowest there, nor its charge the stable one. The cell has one defect for about 100 O, and a uniform background cancels any charge. Its O are matched to the perfect film's by the least movement, which also names any vacant site, and a distance from the defect is from the nearest of that site and its H. r²SCAN and LAK are meta-GGAs, and HSE06 is a screened hybrid. A hyperfine coupling, as ESR or ENDOR sees it, is between the cell's one unpaired electron and a nucleus, with the atoms at rest, scalar relativity and no spin–orbit coupling. It has an isotropic (Fermi contact) part and a dipolar one, and its principal values include both. The core's polarisation is included for O, and left out for the metals. The nuclear g-factors are 5.586 for ¹H, −0.758 for ¹⁷O, 1.231 for ¹¹⁵In, 1.344 for ⁶⁹Ga and 0.350 for ⁶⁷Zn, from PySCF's table. An atom's spin is that within its own sphere, so the atoms' spins add up to less than one, and H's small sphere holds only about 37% of a neutral H atom's. The spread is the share of the atoms over which the spin lies, by the participation ratio of their spins' sizes. The pattern's standard deviation is that in field of all the ESR lines together, resolved splittings included, from the couplings of all the cell's In, Ga and H, taken as those isotopes, over all directions, at a g of 2 and in a much greater field. It isn't one line's width, and where one nucleus gives most of it, ESR may see separate lines. In, Ga and Zn count as bonded to O within 2.65, 2.35 and 2.5 Å, and to H within 2.45, 2.2 and 2.25, and H to O within 1.3.", "film's_making": "The film is modelled by 7 cubic, periodic and stoichiometric cells of 156 atoms, with no surface and no hydrogen of their own. A learned potential cooled each from a melt, at 10 K/ps from 1,900 to 700 K, at no pressure. 1 more of this film's cells was dropped for beginning to crystallise. r²SCAN relaxed the cells to zero pressure, though a cube keeps a shear stress of about 1 GPa, and aged them: it put a vacancy (neutral, and +2) or a proton at each O, or a hydride beside each metal atom, relaxed, undid that and relaxed again, and kept any form that was over 0.04 eV lower with no O–O or metal–metal bond. A wider search can still find lower ones. A sputtered or ALD film isn't made so, and its structure may differ.", "known_errors": "Such a form is almost never the stable one, and many sites have none. Of about 2,100, 99% lay over the mean of the two neighbouring charges in HSE06, and a neutral H atom by 1.7 to 3.2 eV. In eight small radicals in r²SCAN, each element's largest principal values were on average within 3% of those of PySCF with all electrons. In another, whose spin lies in a p orbital of O, r²SCAN's isotropic part there was 50% too large, and HSE06's 4%. At a Zn with spin in its d shell, the core's term that is left out can exceed the isotropic coupling. In six defects' cells in r²SCAN, four k-points moved the largest isotropic coupling by at most 3%, though in three the gap closed, so a larger cell, which wasn't tried, might not hold the electron so. LAK's and HSE06's values are at r²SCAN's structure, and would differ at their own. No second code has repeated a film.", "lab_check": "Against the largest principal values at ten nuclei, of interstitial Zn in ZnSe, H in CaF₂, muonium in MgO and the radicals ZnH, GaO and InO, HSE06's median miss was 5%, with eight within 30%, which passes our bars of 15% and three quarters. r²SCAN's was 5%, and LAK's 6%. But the only Ga and In among them, in GaO and InO, were 46 and 68% too small in HSE06, 30 and 44% in r²SCAN, and 10 and 12% in LAK. We found no measured coupling of a vacancy, or in a film.", "series": "Hyperfine couplings: pairs of H in oxygen vacancies in amorphous In–Zn oxide (In:Zn = 1:2)", "cell": {"name": "cell 5, site 74", "atoms_with_no_defect": "In24 Zn48 O84", "side_Å": 12.48, "film's_density_g/cm³": 6.17}, "charge": "+1", "hydrogen_is": "two H on metals", "metals_about_the_vacant_site_in_the_perfect_film": "InZn3", "electrons": "one fewer than O²⁻, OH⁻, H⁻ and H₂ need, as with a neutral H atom or a hole on O", "energy_over_the_mean_of_the_two_neighbouring_charges'_forms_in_HSE06_in_dft,_which_is_positive_if_this_form_is_never_the_stable_one_eV": 2.09, "spin's_spread": {"r²SCAN": 0.078, "LAK": 0.079, "HSE06": 0.06}, "atom_with_the_most_spin_in_its_sphere": {"r²SCAN": "H 155", "LAK": "H 155", "HSE06": "H 155"}, "nuclei,_which_are_any_H_and_the_atoms_with_the_most_spin_or_contact_density": [{"nucleus": "¹H of atom 155", "neighbours_(and_how_many_O_each_metal_has)": "Zn at 1.64 Å (3 O), In at 2.10 Å (4 O); nearest O at 2.50 and 2.54 Å", "spin_in_s,_p_and_d": {"r²SCAN": "0.132 0.000 0.000", "LAK": "0.129 0.000 0.000", "HSE06": "0.162 0.000 0.000"}, "isotropic_coupling_MHz": {"r²SCAN": 514, "LAK": 497, "HSE06": 618}, "principal_values_MHz": {"r²SCAN": [513, 514, 514], "LAK": [496, 497, 497], "HSE06": [617, 618, 618]}}, {"nucleus": "¹H of atom 156", "neighbours_(and_how_many_O_each_metal_has)": "Zn at 1.71 Å (4 O), Zn at 1.85 Å (3 O), In at 1.96 Å (4 O); nearest O at 2.42 and 2.52 Å", "spin_in_s,_p_and_d": {"r²SCAN": "0.097 0.000 0.000", "LAK": "0.095 0.000 0.000", "HSE06": "0.113 0.000 0.000"}, "isotropic_coupling_MHz": {"r²SCAN": 380, "LAK": 370, "HSE06": 437}, "principal_values_MHz": {"r²SCAN": [379, 380, 382], "LAK": [368, 369, 371], "HSE06": [435, 436, 438]}}, {"nucleus": "¹⁷O of atom 147", "neighbours_(and_how_many_O_each_metal_has)": "Zn at 1.91 Å (4 O), Zn at 1.95 Å (3 O), Zn at 1.97 Å (4 O), Zn at 2.11 Å (4 O)", "from_the_defect_Å": 2.5, "in_the_perfect_film": "Zn at 1.90 Å (4 O), Zn at 1.91 Å (4 O), Zn at 1.96 Å (4 O), Zn at 2.10 Å (4 O)", "moved_from_there_Å": 0.11, "spin_in_s,_p_and_d": {"r²SCAN": "0.003 0.076 0.000", "LAK": "0.003 0.080 0.000", "HSE06": "0.003 0.078 0.000"}, "isotropic_coupling_MHz": {"r²SCAN": -23.1, "HSE06": -23.4}, "principal_values_MHz": {"r²SCAN": [-8.4, -8.7, -52.3], "LAK": [-12.0, -12.4, -55.2], "HSE06": [-8.2, -8.5, -53.5]}}, {"nucleus": "⁶⁷Zn of atom 45", "neighbours": "O at 1.95, 1.99 and 2.00 Å; H at 1.64 and 1.85 Å; nearest metal Zn at 2.80 Å", "from_the_defect_Å": 1.64, "in_the_perfect_film": "O at 1.90, 1.92, 1.94 and 2.06 Å; nearest metal Zn at 2.66 Å", "moved_from_there_Å": 0.29, "spin_in_s,_p_and_d": {"r²SCAN": "-0.011 -0.003 0.089", "LAK": "-0.012 -0.005 0.095", "HSE06": "-0.012 -0.002 0.087"}, "isotropic_coupling_MHz": {"r²SCAN": -51.3, "LAK": -51.2, "HSE06": -55.5}, "principal_values_MHz": {"r²SCAN": [-33.8, -49.7, -70.3], "LAK": [-33.0, -49.4, -71.2], "HSE06": [-36.6, -55.2, -74.8]}}, {"nucleus": "¹⁷O of atom 153", "neighbours_(and_how_many_O_each_metal_has)": "Zn at 1.98 Å (4 O), Zn at 2.02 Å (4 O), Zn at 2.12 Å (4 O), In at 2.15 Å (5 O)", "from_the_defect_Å": 2.67, "in_the_perfect_film": "Zn at 1.96 Å (4 O), Zn at 2.06 Å (4 O), Zn at 2.09 Å (5 O), In at 2.18 Å (5 O)", "moved_from_there_Å": 0.13, "spin_in_s,_p_and_d": {"r²SCAN": "0.002 0.057 0.000", "LAK": "0.002 0.060 0.000", "HSE06": "0.002 0.047 0.000"}, "isotropic_coupling_MHz": {"r²SCAN": -11.7, "HSE06": -10.2}, "principal_values_MHz": {"r²SCAN": [-0.7, -0.9, -33.5], "LAK": [-3.7, -3.9, -35.6], "HSE06": [-1.1, -1.2, -28.5]}}, {"nucleus": "⁶⁷Zn of atom 62", "neighbours": "O at 1.98, 2.02, 2.03 and 2.26 Å; H at 1.71 Å; nearest metal Zn at 3.05 Å", "from_the_defect_Å": 1.71, "in_the_perfect_film": "O at 2.04, 2.05, 2.08, 2.09 and 2.35 Å; nearest metal Zn at 3.03 Å", "moved_from_there_Å": 0.15, "spin_in_s,_p_and_d": {"r²SCAN": "-0.002 0.004 0.040", "LAK": "-0.003 0.003 0.041", "HSE06": "-0.001 0.007 0.032"}, "isotropic_coupling_MHz": {"r²SCAN": -11.1, "LAK": -11.7, "HSE06": -8.5}, "principal_values_MHz": {"r²SCAN": [-0.3, -13.9, -19.2], "LAK": [-0.8, -20.0], "HSE06": [2.1, -11.9, -15.7]}}, {"nucleus": "¹¹⁵In of atom 5", "neighbours": "O at 2.08, 2.08, 2.10 and 2.36 Å; H at 1.96 and 2.10 Å; nearest metal Zn at 2.96 Å", "from_the_defect_Å": 1.91, "in_the_perfect_film": "O at 2.05, 2.05, 2.08 and 2.10 Å; nearest metal Zn at 3.16 Å", "moved_from_there_Å": 0.25, "spin_in_s,_p_and_d": {"r²SCAN": "-0.007 -0.003 0.016", "LAK": "-0.006 -0.004 0.016", "HSE06": "-0.010 -0.005 0.018"}, "isotropic_coupling_MHz": {"r²SCAN": -206, "LAK": -175, "HSE06": -278}, "principal_values_MHz": {"r²SCAN": [-188, -211, -220], "LAK": [-158, -179, -189], "HSE06": [-256, -284, -293]}}, {"nucleus": "¹¹⁵In of atom 12", "neighbours": "O at 2.05, 2.13, 2.15, 2.15 and 2.20 Å; nearest metal Zn at 2.93 Å", "from_the_defect_Å": 3.23, "in_the_perfect_film": "O at 2.04, 2.07, 2.18, 2.18 and 2.28 Å; nearest metal Zn at 2.98 Å", "moved_from_there_Å": 0.24, "spin_in_s,_p_and_d": {"r²SCAN": "-0.001 -0.001 0.001", "LAK": "-0.001 -0.001 0.000", "HSE06": "-0.001 -0.001 0.001"}, "isotropic_coupling_MHz": {"r²SCAN": -24.5, "LAK": -27.2, "HSE06": -24.8}, "principal_values_MHz": {"r²SCAN": [-22.9, -24.8, -25.7], "LAK": [-25.5, -27.6, -28.5], "HSE06": [-23.4, -24.9, -26.0]}}], "ESR_pattern's_standard_deviation_mT": {"whole": {"r²SCAN": 24.5, "LAK": 21.7, "HSE06": 32.0}, "without_the_nucleus_that_adds_most": {"r²SCAN": 12.3, "LAK": 12.1, "HSE06": 14.4}}, "run_times": ["r²SCAN single point with spin, and hyperfine couplings, in VASP (157 atoms): 1,156 s on 16 vCPUs (Intel Xeon).", "LAK single point with spin, and hyperfine couplings, in VASP (157 atoms): 2,788 s on 16 vCPUs (Intel Xeon).", "HSE06 single point with spin, and hyperfine couplings, in VASP (157 atoms): 2,231 s on 32 vCPUs (AMD EPYC)."]}